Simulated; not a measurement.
{"material": "amorphous SiO₂/largely crystalline HfO₂ with an oxide layer of 75% Li and 25% Eu", "family": "dipole layers between amorphous silica and largely crystalline hafnia", "design": {"dopant": "Li", "codopant": "Eu", "share": 25}, "added_cations_1e14_per_cm2": {"Eu": 1.81, "Li": 5.44}, "method": "Learned potentials made this structure. NEP89 quenched the two films, and PET-MAD relaxed them, and then, with every mass set to 25 u, melted the middle of the stack at 5000 K, held it at 3200 K for 4.5 ps, cooled it to 1400 K in 9 ps and then to 100 K, and relaxed it. r²SCAN in VASP at 420 eV (PAW, Γ point, dipole correction) then relaxed it for up to 12 steps, towards 0.12 eV/Å. Atoms tagged 0 stayed where the potentials put them, and those tagged 2 moved as one body. A threshold shift is the vacuum step of a blank, which is the same stack with a layer of HfO₂, less this stack's. The learned potential is poor for open 4f shells, so it melted Y in place of Eu, and only the DFT relaxation tells the two apart. There Eu is trivalent, with its 4f electrons held in the core, so their levels are left out of the gap. Our DFT code has no PAW file of Eu, Gd or Yb with 4f in the core, so VASP calculated these cells. The undoped ones are our DFT code's.", "check_against_measurements": "This method missed its check: for six elements, differences between mean shifts were 0.32 V off, where 0.25 was allowed and predicting no change gives 0.44. That supports a large change's direction, and not its size. The other quantities are unchecked. No measured shift was compared for Eu. No measured shift was compared for Li.", "limits": "There is no silicon channel, gate metal or fixed charge, and the layer was put at the interface by hand. The potentials have no explicit long-range electrostatics. PET-MAD's energies favour large dipoles more than r²SCAN's do, so it probably exaggerates differences between layers. The slab's free faces can set its gap. The melt's height is fixed by an assumed volume for each oxide, which the added thickness mostly repeats.", "note": "This is one small glass. Its step scatters from glass to glass by 0.6 to 1.2 V, depending on the layer, so only the mean of many is a prediction. A state's shares are of its weight inside VASP's PAW spheres, and another division would give other shares.", "zero_of_the_shifts": "The blank only adds HfO₂ to HfO₂, which should shift nothing, yet its vacuum step lies 0.26 ± 0.05 V from that of the stack with no layer, for an unknown cause. So the zero of these shifts is unsure by about that much, and those from the blank were mostly more negative than the measured ones.", "threshold_shift_of_all_cells_V": {"mean": -0.708, "standard_error": 0.075, "cells": 128, "mean_from_the_stack_with_no_layer": -0.443}, "r2SCAN": {"vacuum_step_hafnia_less_silica_eV": -2.247, "slab_gap_eV": 2.339, "highest_filled_state_shares": {"O": 0.96, "Si": 0.02, "Hf": 0.0, "Li": 0.02, "Eu": 0.0}, "lowest_empty_state_shares": {"O": 0.15, "Si": 0.0, "Hf": 0.85, "Li": 0.0, "Eu": 0.0}, "threshold_shift_V": 1.281, "largest_force_left_eV_per_angstrom": 0.063, "dopants": {"Eu": {"effective_coordination_number": 4.77, "oxygen_bond_angstrom": 2.272, "share_of_its_oxygens_on_Si": 0.82, "share_of_its_oxygens_on_Hf": 0.36}, "Li": {"effective_coordination_number": 2.52, "oxygen_bond_angstrom": 1.886, "share_of_its_oxygens_on_Si": 0.73, "share_of_its_oxygens_on_Hf": 0.4}}, "Si_O_Si_bridges": 40, "oxygens_on_one_Si": 16, "O_O_bonds": 0}, "HSE06_on_that_structure": {"slab_gap_eV": 3.614}, "structure_from_the_learned_potentials": {"cell_angstrom": [10.5, 10.5, 28.0], "elements": "O Si Si Si O O O Si O O O O O O O Si O O Si Si O O Si O O Si O O Si O Si O Si O Si O O O Si O O O O O Si Si O O O Si O O O O Si O O Si O O O O O Si O Si O Si Si Si O O O O Hf O O O Hf Hf O Hf O Hf Hf O O Hf O O O O Hf O O O O Hf Hf O O O Hf O O Hf O O O O Hf O Hf Hf O O Hf Hf Hf O O O O O O O O O Hf O O Hf Hf Hf Hf O O O O Hf O O O O Li Li Li Li O Li O Eu O Eu O Li O O", "tags": "00010101100101010011101101110001011110000001000010010101011110101100010112121211111222221212111212222222112122211212121121221211112122121122211111111111111111", "positions_angstrom": [[7.743, 0.365, 5.628], [9.655, 6.299, 8.246], [7.18, 1.645, 6.503], [8.494, 6.734, 11.032], [1.966, 5.513, 5.83], [2.222, 3.438, 9.633], [10.245, 7.582, 7.462], [2.719, 9.305, 10.361], [2.017, 10.335, 11.455], [6.762, 8.245, 5.433], [7.498, 1.3, 8.081], [8.47, 8.036, 11.937], [8.402, 5.485, 7.596], [8.744, 5.447, 12.115], [0.429, 5.288, 8.168], [2.197, 0.616, 12.917], [3.124, 0.401, 6.854], [3.268, 7.054, 7.592], [2.06, 6.81, 11.839], [10.228, 5.528, 12.871], [1.754, 7.979, 12.89], [9.973, 4.476, 5.876], [5.668, 6.29, 10.963], [5.619, 4.937, 11.808], [5.882, 6.712, 7.421], [7.532, 2.363, 14.195], [7.135, 6.268, 10.279], [6.933, 9.866, 10.169], [1.796, 0.036, 7.724], [5.55, 1.588, 6.303], [4.544, 6.226, 8.179], [2.481, 7.718, 10.564], [3.195, 3.532, 8.271], [9.455, 6.801, 9.742], [10.337, 2.54, 12.599], [0.212, 2.392, 11.046], [7.78, 3.584, 15.28], [1.057, 1.199, 8.619], [6.973, 10.341, 8.63], [4.412, 6.795, 5.294], [4.245, 4.676, 7.796], [9.366, 8.758, 5.442], [4.045, 2.17, 8.379], [0.634, 6.039, 11.637], [7.913, 9.271, 6.022], [8.308, 4.665, 6.199], [7.144, 5.593, 5.395], [2.264, 9.379, 8.77], [10.265, 6.535, 14.135], [2.872, 6.86, 6.014], [5.365, 10.351, 8.272], [4.612, 6.32, 9.752], [7.734, 9.245, 7.671], [4.3, 9.689, 10.586], [6.051, 6.814, 5.809], [9.927, 3.133, 8.77], [7.751, 3.126, 6.173], [3.562, 5.89, 15.269], [9.886, 9.608, 14.335], [3.077, 5.683, 12.325], [8.759, 2.259, 13.056], [1.903, 3.441, 7.259], [6.197, 2.738, 13.366], [0.908, 4.65, 6.736], [3.411, 1.702, 12.901], [5.732, 9.342, 11.252], [0.64, 10.018, 6.753], [0.274, 8.526, 6.262], [4.538, 0.976, 7.421], [0.735, 2.596, 9.461], [1.712, 7.989, 5.624], [3.788, 5.974, 16.93], [2.756, 4.447, 15.152], [2.263, 5.794, 20.885], [10.214, 2.366, 18.477], [10.236, 2.298, 20.678], [8.405, 1.969, 17.713], [2.264, 9.294, 20.888], [4.71, 2.201, 18.683], [5.023, 5.866, 18.575], [9.001, 4.329, 18.159], [10.235, 5.802, 18.616], [0.701, 8.682, 16.712], [3.73, 9.293, 22.285], [6.394, 0.55, 21.183], [7.509, 2.301, 20.886], [4.981, 5.799, 20.701], [6.394, 7.548, 21.184], [9.0, 7.317, 18.235], [5.024, 0.547, 22.658], [1.05, 5.78, 17.102], [7.84, 4.05, 22.702], [10.208, 9.167, 18.384], [6.125, 4.054, 19.034], [0.922, 4.015, 19.04], [7.506, 9.299, 20.888], [5.954, 9.373, 16.985], [3.729, 2.292, 22.285], [8.986, 2.298, 22.266], [10.279, 7.548, 22.633], [7.838, 0.551, 22.701], [10.235, 5.797, 20.678], [3.728, 5.793, 22.283], [4.981, 9.298, 20.702], [0.959, 7.581, 19.053], [2.351, 7.548, 17.392], [2.581, 7.542, 22.702], [0.406, 0.507, 18.897], [2.582, 4.043, 22.701], [5.025, 7.544, 22.658], [1.15, 0.543, 21.166], [3.683, 7.491, 18.939], [2.048, 4.043, 17.026], [1.15, 4.043, 21.163], [3.578, 0.642, 18.741], [2.581, 0.542, 22.706], [7.308, 3.821, 17.22], [8.986, 5.797, 22.266], [0.779, 8.264, 14.51], [5.859, 2.297, 16.992], [10.28, 4.045, 22.634], [7.427, 7.708, 15.234], [10.277, 0.548, 22.634], [5.025, 4.046, 22.659], [6.193, 7.542, 18.972], [4.982, 2.3, 20.702], [6.174, 0.547, 19.0], [7.442, 0.916, 15.008], [4.598, 9.407, 18.575], [2.643, 7.249, 15.253], [2.264, 2.292, 20.887], [7.34, 7.826, 17.167], [1.149, 7.544, 21.163], [8.985, 9.297, 22.266], [7.089, 0.588, 17.033], [7.508, 5.798, 20.886], [0.84, 2.516, 16.846], [6.565, 5.769, 17.082], [7.84, 7.548, 22.7], [6.394, 4.049, 21.184], [10.235, 9.298, 20.678], [5.626, 7.758, 11.675], [2.19, 10.132, 14.236], [8.498, 9.656, 17.444], [7.205, 4.158, 12.261], [5.202, 1.137, 13.002], [0.496, 0.576, 14.956], [8.265, 2.947, 8.87], [6.109, 10.085, 12.624], [6.638, 6.016, 14.904], [3.583, 3.809, 18.27], [7.922, 9.156, 13.667], [0.139, 4.001, 13.245], [4.099, 3.975, 13.05], [4.905, 5.659, 14.479], [3.535, 9.297, 15.175], [3.363, 9.17, 17.02], [0.795, 1.456, 13.319]]}, "structure_after_r2SCAN": {"cell_angstrom": [10.5, 10.5, 28.0], "elements": "O Si Si Si O O O Si O O O O O O O Si O O Si Si O O Si O O Si O O Si O Si O Si O Si O O O Si O O O O O Si Si O O O Si O O O O Si O O Si O O O O O Si O Si O Si Si Si O O O O Hf O O O Hf Hf O Hf O Hf Hf O O Hf O O O O Hf O O O O Hf Hf O O O Hf O O Hf O O O O Hf O Hf Hf O O Hf Hf Hf O O O O O O O O O Hf O O Hf Hf Hf Hf O O O O Hf O O O O Li Li Li Li O Li O Eu O Eu O Li O O", "tags": "00010101100101010011101101110001011110000001000010010101011110101100010112121211111222221212111212222222112122211212121121221211112122121122211111111111111111", "positions_angstrom": [[7.743, 0.365, 5.628], [9.655, 6.299, 8.246], [7.18, 1.645, 6.503], [8.63, 6.641, 11.041], [1.966, 5.513, 5.83], [2.258, 3.439, 9.641], [10.245, 7.582, 7.462], [2.781, 9.186, 10.326], [2.118, 10.186, 11.468], [6.762, 8.245, 5.433], [7.498, 1.3, 8.081], [8.636, 7.949, 11.928], [8.402, 5.485, 7.596], [8.902, 5.359, 12.133], [0.429, 5.288, 8.168], [2.399, 0.442, 12.912], [3.124, 0.401, 6.854], [3.268, 7.054, 7.592], [2.232, 6.654, 11.759], [10.408, 5.386, 12.862], [2.004, 7.788, 12.868], [9.973, 4.476, 5.876], [5.802, 6.17, 10.921], [5.814, 4.736, 11.644], [5.882, 6.712, 7.421], [7.792, 2.178, 14.168], [7.281, 6.201, 10.262], [6.96, 9.829, 10.163], [1.796, 0.036, 7.724], [5.55, 1.588, 6.303], [4.544, 6.226, 8.179], [2.513, 7.596, 10.47], [3.195, 3.532, 8.271], [9.579, 6.77, 9.76], [10.57, 2.371, 12.64], [0.484, 2.205, 11.116], [8.105, 3.386, 15.248], [1.057, 1.199, 8.619], [6.973, 10.341, 8.63], [4.412, 6.795, 5.294], [4.245, 4.676, 7.796], [9.366, 8.758, 5.442], [4.045, 2.17, 8.379], [0.812, 5.864, 11.618], [7.913, 9.271, 6.022], [8.308, 4.665, 6.199], [7.144, 5.593, 5.395], [2.264, 9.379, 8.77], [10.518, 6.381, 14.135], [2.872, 6.86, 6.014], [5.365, 10.351, 8.272], [4.715, 6.291, 9.745], [7.734, 9.245, 7.671], [4.376, 9.497, 10.578], [6.051, 6.814, 5.809], [9.923, 3.159, 9.026], [7.751, 3.126, 6.173], [3.937, 5.697, 15.191], [10.179, 9.416, 14.401], [3.3, 5.554, 12.2], [8.999, 2.031, 13.04], [1.903, 3.441, 7.259], [6.453, 2.566, 13.356], [0.908, 4.65, 6.736], [3.631, 1.5, 12.841], [5.817, 9.206, 11.257], [0.64, 10.018, 6.753], [0.274, 8.526, 6.262], [4.538, 0.976, 7.421], [0.787, 2.561, 9.525], [1.712, 7.989, 5.624], [4.21, 5.754, 16.848], [3.128, 4.245, 15.098], [2.699, 5.535, 20.796], [10.659, 2.118, 18.402], [10.672, 2.04, 20.589], [8.857, 1.723, 17.646], [2.7, 9.036, 20.799], [5.14, 1.959, 18.611], [5.443, 5.612, 18.486], [9.461, 4.071, 18.086], [10.674, 5.552, 18.533], [1.134, 8.468, 16.68], [4.165, 9.034, 22.196], [6.83, 0.292, 21.094], [7.945, 2.043, 20.797], [5.417, 5.541, 20.612], [6.83, 7.289, 21.095], [9.455, 7.062, 18.145], [5.46, 0.288, 22.569], [1.496, 5.536, 17.051], [8.275, 3.792, 22.613], [10.63, 8.917, 18.323], [6.555, 3.796, 18.98], [1.372, 3.765, 18.968], [7.942, 9.041, 20.799], [6.403, 9.137, 16.95], [4.165, 2.034, 22.196], [9.422, 2.04, 22.177], [10.714, 7.29, 22.544], [8.274, 0.292, 22.612], [10.67, 5.539, 20.589], [4.164, 5.535, 22.194], [5.417, 9.04, 20.613], [1.396, 7.328, 18.987], [2.779, 7.318, 17.323], [3.017, 7.284, 22.613], [0.838, 0.259, 18.838], [3.017, 3.785, 22.612], [5.46, 7.286, 22.57], [1.585, 0.285, 21.077], [4.119, 7.235, 18.863], [2.476, 3.803, 16.966], [1.585, 3.785, 21.074], [4.038, 0.386, 18.658], [3.017, 0.284, 22.617], [7.742, 3.578, 17.191], [9.422, 5.539, 22.177], [1.073, 8.081, 14.501], [6.309, 2.057, 16.971], [10.715, 3.786, 22.545], [7.788, 7.458, 15.22], [10.712, 0.289, 22.545], [5.46, 3.788, 22.57], [6.623, 7.289, 18.916], [5.418, 2.042, 20.613], [6.617, 0.31, 18.951], [7.722, 0.733, 14.994], [5.036, 9.148, 18.491], [2.99, 7.034, 15.196], [2.7, 2.033, 20.798], [7.768, 7.586, 17.128], [1.584, 7.286, 21.074], [9.421, 9.039, 22.177], [7.525, 0.35, 17.01], [7.944, 5.54, 20.798], [1.283, 2.269, 16.787], [6.981, 5.514, 17.054], [8.275, 7.289, 22.611], [6.83, 3.79, 21.095], [10.67, 9.039, 20.589], [5.764, 7.612, 11.689], [2.448, 9.942, 14.223], [8.922, 9.411, 17.417], [7.426, 3.986, 12.146], [5.416, 0.996, 13.018], [0.824, 0.383, 15.015], [8.271, 2.956, 8.816], [6.202, 9.918, 12.649], [7.013, 5.754, 14.868], [4.03, 3.576, 18.191], [8.142, 9.048, 13.68], [0.293, 3.858, 13.261], [4.301, 3.776, 12.918], [5.255, 5.492, 14.36], [3.852, 9.044, 15.047], [3.819, 8.91, 16.937], [1.049, 1.325, 13.398]]}, "run_times": ["melt and quench of 2 cells with the learned potential PET-MAD, 64 runs (158 atoms): 2,385 to 8,023 s each on 4 vCPUs (AMD EPYC, Intel Xeon).", "r²SCAN relaxation in VASP, 128 runs (158 atoms): 841 to 3,343 s each on 16 vCPUs (AMD EPYC, Intel Xeon).", "HSE06 single point in VASP, 4 runs (158 atoms): 1,158 to 1,667 s each on 16 vCPUs (AMD EPYC, Intel Xeon)."]}